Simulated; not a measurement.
{"formula": "HfP2", "space_group": "I4/mcm", "property": "plasma frequency and Fermi velocity", "method": {"name": "r²SCAN", "program": "The DFT code and BoltzTraP2 26.3.1", "known_error": "In our tests on 28 metals, its plasma frequencies missed the measured ones by 13% in the median and were mostly too high, most of all in the magnets Fe and FeSn, at 1.7 and 2.6 times the measured."}, "notes": ["BoltzTraP2 interpolated the bands from 183 irreducible k-points. The sums over the Fermi surface are at 300 K, without spin–orbit coupling. The plasma frequency is Drude's, unscreened. All electrons are taken to have one mean free path λ, which isn't calculated. Correlations that make electrons heavier are left out."], "values": {"plasma_frequency_eV": 3.33, "rms_fermi_velocity_1e5_m_per_s": 7.41, "resistivity_times_mean_free_path_1e-16_ohm_m2": 33.3, "lowest_plasma_frequency_eV": 3.03, "highest_plasma_frequency_eV": 3.87, "resistivity_times_mean_free_path_along_best_axis_1e-16_ohm_m2": 25.2, "resistivity_times_mean_free_path_along_worst_axis_1e-16_ohm_m2": 39.7}, "structure": {"cell": {"a": 5.597, "c": 6.528}, "sites": [["Hf", "4a", 0, 0, 0.25], ["P", "8h", 0.1371, 0.6371, 0]], "relaxed_in": "r²SCAN", "starting_structure": "a calculated one from the Alexandria database"}, "ground_state": {"method": "r²SCAN", "program": "dft", "energy_above_hull_meV_per_atom": 0, "magnetic_order": "none"}, "notes_on_the_results": {"notes": ["The plasma frequency is 3.03 eV in the ab plane and 3.87 along c, with a root mean square of 3.33. On their own k-mesh, these sums have 0.13 states per eV and atom at the Fermi level.", "The resistivity times λ is 39.7 × 10⁻¹⁶ Ω m² in the ab plane and 25.2 along c, with a harmonic mean of 33.3."]}, "run_times": {"this_property": ["r²SCAN single point with band energies, 3 runs (6 atoms, 432 k-points): from 12 s (bands at 75 k-points) to 19 s (bands at 320 k-points) on 4 vCPUs (AMD EPYC), summing to 44 s.", "BoltzTraP2, band interpolation and Boltzmann transport, 2 runs (6 atoms, 2 bands): 5 s (75 irreducible k-points) and 6 s (183 irreducible k-points) on 4 vCPUs (AMD EPYC).", "Together these used 3.7 vCPU-minutes."]}}